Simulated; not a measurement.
{"formula": "Sr3YRhO6", "space_group": "R-3c", "property": "Seebeck coefficient against doping and temperature", "of": {"carriers": "holes"}, "method": {"name": "Boltzmann equation at a constant relaxation time, on HSE06's bands with spin–orbit coupling, as our own script fitted them to its levels and r²SCAN's", "program": "The DFT code and BoltzTraP2 26.3.1"}, "notes": ["BoltzTraP2 interpolated the bands from 98 k-points that symmetry leaves distinct, and misses further points near the edges by about 1 meV.", "Each mass is that of one parabolic band with as many holes and the same conductivity or Seebeck coefficient.", "The values without an axis are for grains of all orientations side by side.", "While one sign of carrier conducts, the coefficient depends on how the relaxation time changes with energy, and not on its length. The second set of values has scattering in proportion to the density of states, which in doped crystals missed measurements by more, nearly always falling short, and sometimes had the wrong sign.", "Doping only moves the Fermi level in the static crystal's bands, which is crude at 10²¹ per cm³. Phonon drag and polarons are left out, and whether the crystal can be so doped or so heated isn't calculated.", "The remaining notes are on the crystal's structure and ground state.", "In our tests on compounds of Rh, Ir, Pd, Pt or Au with oxygen or a halogen, the gap in r²SCAN was typically 30 to 50% narrower than HSE06's, which may itself be too wide."], "caution": "Some of these results are doubtful; see the notes after them.", "values": {"net_doping_per_cm3": [1e+18, 1e+19, 1e+20, 1e+21], "seebeck_coefficient_microvolt_per_K": {"300 K": [740, 542, 345, 155], "600 K": [802, 603, 405, 207], "900 K": [836, 638, 439, 241]}, "seebeck_coefficient_with_scattering_by_density_of_states_microvolt_per_K": {"300 K": [634, 436, 244, 91], "600 K": [754, 556, 358, 172], "900 K": [810, 612, 414, 221]}, "seebeck_coefficient_by_axis_microvolt_per_K": {"a": {"300 K": [736, 537, 340, 149], "600 K": [802, 604, 406, 209], "900 K": [837, 639, 440, 242]}, "c": {"300 K": [746, 548, 351, 162], "600 K": [801, 602, 404, 205], "900 K": [834, 636, 438, 239]}}, "conductivity_over_relaxation_time_1e18_per_ohm_m_s": {"300 K": [0.0053, 0.053, 0.52, 4.4], "600 K": [0.0031, 0.031, 0.31, 2.8], "900 K": [0.0023, 0.023, 0.22, 2.1]}, "conductivity_over_relaxation_time_by_axis_1e18_per_ohm_m_s": {"a": {"300 K": [0.0044, 0.044, 0.43, 3.5], "600 K": [0.0025, 0.025, 0.25, 2.3], "900 K": [0.0018, 0.018, 0.18, 1.7]}, "c": {"300 K": [0.0072, 0.071, 0.7, 6.0], "600 K": [0.0043, 0.043, 0.42, 3.9], "900 K": [0.0031, 0.031, 0.31, 2.9]}}, "fermi_level_below_the_valence_band_top_eV": {"300 K": [-0.15, -0.1, -0.03, 0.03], "600 K": [-0.38, -0.26, -0.14, -0.02], "900 K": [-0.62, -0.44, -0.26, -0.08]}, "conductivity_mass_in_electron_masses": {"300 K": [5.3, 5.3, 5.4, 6.4], "600 K": [9.0, 9.0, 9.1, 10], "900 K": [12, 12, 13, 13]}, "seebeck_mass_in_electron_masses": {"300 K": [6.8, 6.8, 6.8, 6.4], "600 K": [5.4, 5.4, 5.4, 5.1], "900 K": [4.7, 4.7, 4.7, 4.5]}, "highest_power_factor_over_relaxation_time_1e10_W_per_m_K2_s": {"300 K": 11, "600 K": 12, "900 K": 12}, "doping_at_that_power_factor_per_cm3": {"300 K": 7e+20, "600 K": 1e+21, "900 K": 1e+21}, "seebeck_coefficient_at_that_power_factor_microvolt_per_K": {"300 K": 186, "600 K": 207, "900 K": 241}, "gap_of_these_bands_eV": 4.08}, "structure": {"cell": {"a": 9.775, "c": 11.335}, "sites": [["Sr", "18e", 0.3696, 0, 0.25], ["Y", "6a", 0, 0, 0.25], ["Rh", "6b", 0, 0, 0], ["O", "36f", 0.0226, 0.179, 0.3877]], "relaxed_in": "r²SCAN", "starting_structure": "a calculated one from the Materials Project"}, "ground_state": {"method": "r²SCAN", "program": "dft", "energy_above_hull_meV_per_atom": 0, "magnetic_order": "none"}, "notes_on_the_results": {"notes": ["The holes are so heavy that they may hop rather than move in bands, which the calculation assumes.", "The bands are r²SCAN's, corrected by a fit to HSE06's own levels at 36 k-points. Near the edges the fit misses a point that is left out of it by about 6 meV, on average.", "The bands have a gap of 4.08 eV, against a gap of 2.62 eV in r²SCAN with spin–orbit coupling.", "Within 0.3 eV of their top, the valence bands have maxima at Γ (one valley), at the zone-boundary point k = (0.5, 0.5, 0) (3 valleys, 0.03 eV lower), at the zone-boundary point k = (0, 1, 0.5) (one valley, 0.10 eV lower), at a point near k = (0, 0, 1.25) (2 valleys, 0.22 eV lower) and further off at other points. Here k is in the reciprocal axes of the conventional cell. Valleys with a barrier of under 15 meV between them count as one.", "The highest power factor is sought among the dopings of 10¹⁷ to 10²¹ per cm³ that give the coefficient the carriers' own sign, and leave the Fermi level within 0.5 eV of the gap. At 600 and 900 K it is still rising at one of those limits."], "on_the_method": {"known_error": "In our only tests with gaps over 1 eV in r²SCAN, on three oxides and TiCoSb, whose gaps reach 2.2 eV, it fell short of all 14 measured coefficients, typically by a third."}}, "run_times": {"this_property": ["r²SCAN+SOC single point with band energies, 4 runs (22 atoms, 32 k-points): from 18 s (bands at 6 k-points) to 77 s (bands at 81 k-points) on 16 vCPUs (AMD EPYC), summing to 3.2 min.", "Gaussian-process model of a hybrid's correction to the bands, 3 runs: 2 to 3 s each on 4 vCPUs (AMD EPYC), summing to 7 s.", "HSE06+SOC single point with band energies, 5 runs (22 atoms, 3×3×3 k-mesh, bands at 6 k-points, light settings): 1.9 to 3.2 min each on 32 vCPUs (AMD EPYC), summing to 12 min.", "BoltzTraP2, band interpolation and Boltzmann transport (22 atoms, 14 bands, 98 irreducible k-points): 6 s on 4 vCPUs (AMD EPYC).", "BoltzTraP2, band interpolation and search for valleys (22 atoms, 14 bands, 98 irreducible k-points): 4 s on 4 vCPUs (AMD EPYC).", "Together these used 7.4 vCPU-hours."]}}